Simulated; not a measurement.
{"formula": "WFe2", "space_group": "Fd-3m", "property": "optical response and colour of a metal", "method": {"name": "r²SCAN", "program": "dft", "known_error": "In our tests on 21 metals, its reflectance near 633 nm missed the measured one by 4 percentage points in the median, but by 19 to 28 in copper, TiN and AuAl₂, and in an earlier test by 38 in VN."}, "notes": ["The spectrum is that of independent particles, without local fields or spin–orbit coupling. The free electrons' damping isn't calculated, but taken as 0.1 eV. The transitions between bands are smeared by 0.1 eV, and their lifetimes, which would smooth peaks and dips, are left out.", "A reflectance is a flat surface's at normal incidence, and the colour is that of its mirror reflection in daylight. They and ε are means over polarisations. The film is free-standing and has that mean ε, and the sunlight is AM1.5G. The sphere is far smaller than the wavelength, and a value for a range is a mean over photon energy. The dip is the lowest clear local minimum from 390 to 750 nm, and its place is only rough.", "These are the figures of the magnetic order that is given, and can change much with that order. The plasma energy and colour can be far off if the moments are false.", "The lowest plasmon is taken as the first energy at which ε₁ rises through zero with an ε₂ under 2, or under 5 if that zero is sharp. The strongest peak of energy loss can lie far higher. Over 8 eV ε₁ often grazes zero, so the plasmon can be many eV wide, and another zero could have counted. Its energy hasn't been tested against measurement.", "The remaining notes are on the crystal's structure and ground state.", "r²SCAN puts the magnetic metals Cr, Fe and Co too low in energy beside many of their compounds, so one that has been made can seem unstable, most of all where that element is among its competing phases.", "r²SCAN can give a metal moments that are too large, or that the real one lacks, and can choose the wrong order."], "caution": "The crystal's structure or ground state is in some doubt; see the notes after the results.", "values": {"unscreened_plasma_energy_of_free_electrons_eV": 4.05, "lowest_plasmon_eV": 21.74, "interband_onset_eV": null, "reflectance_percent": {"450 nm": 58, "550 nm": 60, "633 nm": 57, "650 nm": 56}, "permittivity_at_633_nm": {"ε1": 10, "ε2": 31}, "dip_in_reflectance": {"wavelength_nm": 700, "reflectance_percent": 55}, "interband_ε2": {"0.5 eV": 52, "0.75 eV": 59, "1 eV": 47, "1.25 eV": 33, "1.5 eV": 30, "2 eV": 32, "3 eV": 23, "5 eV": 14}, "colour_CIELAB": {"L*": 81, "a*": -1, "b*": 1, "C*": 2}, "sunlight_absorbed_by_an_opaque_piece_percent": 40, "daylight_through_a_10_nm_film_percent": 13, "absorption_of_a_small_sphere_in_water_um2_per_um3": {"400 to 700 nm": 9.3, "700 to 1350 nm": 4.1}, "mean_interband_ε2_from_800_to_2500_nm": 45}, "structure": {"origin_choice": 2, "cell": {"a": 6.75}, "sites": [["W", "8a", 0.125, 0.125, 0.125], ["Fe", "16d", 0.5, 0.5, 0.5]], "relaxed_in": "r²SCAN", "starting_structure": "a calculated one from the Open Quantum Materials Database"}, "ground_state": {"method": "r²SCAN", "program": "dft", "energy_above_hull_meV_per_atom": 141, "magnetic_order": "ferromagnetic"}, "notes_on_the_results": {"notes": ["The mean ε₁ first rises through zero at 0.56 eV, but with an ε₂ of 66 that is too damped to count as a plasmon. The lowest zero that is sharp, or has little loss, is the plasmon at 21.74 eV.", "The mean ε₂ of the transitions between bands is already over 1 at 0.3 eV, the lowest energy that is looked at, so no onset is given. A clear window, in which it stays under 1 just above the plasmon, is looked for only where the plasmon lies under 5 eV.", "The absorption of a small sphere of it in water has no strong, clear peak between 0.5 and 5 eV, but rises to 39 μm² per μm³ by 5 eV. The sphere's plasmon needs ε₁ near −3.5 and a small ε₂.", "The remaining notes are on the crystal's structure and ground state.", "Another structure of this formula, one from the Materials Project in space group P6_3/mmc, lies 9 meV per atom below the crystal."]}, "run_times": {"this_property": ["r²SCAN single point with independent-particle optics (6 atoms, 12×12×12 k-mesh, 108 bands, k·p interpolation between the k-points, spin-polarised): 95 s on 4 vCPUs (Intel Xeon)."]}}